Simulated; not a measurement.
{"formula": "La2Pd3AuGa4", "space_group": "P-4m2", "property": "plasma frequency and Fermi velocity", "method": {"name": "r²SCAN", "program": "The DFT code and BoltzTraP2 26.3.1", "known_error": "In our tests on 28 metals, its plasma frequencies missed the measured ones by 13% in the median and were mostly too high, most of all in the magnets Fe and FeSn, at 1.7 and 2.6 times the measured."}, "notes": ["BoltzTraP2 interpolated the bands from 660 irreducible k-points. The sums over the Fermi surface are at 300 K, without spin–orbit coupling. The plasma frequency is Drude's, unscreened. All electrons are taken to have one mean free path λ, which isn't calculated. Correlations that make electrons heavier are left out."], "values": {"plasma_frequency_eV": 4.48, "rms_fermi_velocity_1e5_m_per_s": 4.95, "resistivity_times_mean_free_path_1e-16_ohm_m2": 12.6, "lowest_plasma_frequency_eV": 3.26, "highest_plasma_frequency_eV": 4.98, "resistivity_times_mean_free_path_along_best_axis_1e-16_ohm_m2": 9.98, "resistivity_times_mean_free_path_along_worst_axis_1e-16_ohm_m2": 26.7}, "structure": {"cell": {"a": 4.433, "c": 10.143}, "sites": [["La", "2g", 0, 0.5, 0.2529], ["Pd", "1a", 0, 0, 0], ["Pd", "2g", 0, 0.5, 0.6252], ["Au", "1b", 0.5, 0.5, 0], ["Ga", "1c", 0.5, 0.5, 0.5], ["Ga", "1d", 0, 0, 0.5], ["Ga", "2g", 0, 0.5, 0.87]], "relaxed_in": "r²SCAN", "starting_structure": "a calculated one from the Alexandria database"}, "ground_state": {"method": "r²SCAN", "program": "dft", "energy_above_hull_meV_per_atom": 10, "magnetic_order": "none"}, "notes_on_the_results": {"notes": ["The plasma frequency is 4.98 eV in the ab plane and 3.26 along c, with a root mean square of 4.48. On their own k-mesh, these sums have 0.62 states per eV and atom at the Fermi level.", "The resistivity times λ is 9.98 × 10⁻¹⁶ Ω m² in the ab plane and 26.7 along c, with a harmonic mean of 12.6."]}, "run_times": {"this_property": ["r²SCAN single point with band energies (10 atoms, 256 k-points, bands at 50 k-points): 40 s on 4 vCPUs (AMD EPYC).", "r²SCAN single point with band energies, 6 runs (10 atoms, 256 k-points): from 16 s (bands at 115 k-points) to 35 s (bands at 320 k-points) on 16 vCPUs (AMD EPYC), summing to 2.9 min.", "BoltzTraP2, band interpolation and Boltzmann transport, 4 runs (10 atoms, 8 bands): from 6 s (115 irreducible k-points) to 11 s (660 irreducible k-points) on 4 vCPUs (AMD EPYC), summing to 31 s.", "Together these used 50 vCPU-minutes."]}}